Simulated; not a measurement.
{"series": "Permittivity and gap: rutile TiO₂ with n times 3 Ga for Ti and 1 interstitial Ga, in the lowest arrangement found, stress-free", "what_changes": "the share", "about": "These values are gathered from the members' own records, and the series may have further members that aren't given here. A pair of members is compared in the methods that have both. The methods disagree on it if two put it in opposite orders, each by more than any stated margin, and it's otherwise too close to tell if one is within that margin. Signs are counted likewise. A percentage is null where the mean size is within the margin. Agreement between methods doesn't show that they're right.", "quantities": [{"quantity": "1000 over the mean static permittivity", "methods_and_checks": [{"for": ["n = 0"], "about": "DFT in VASP at 0 K, in small ordered cells, from structures that the learned potential PET-MAD proposed. Each functional has its own relaxations. A ferroelectric cell's permittivity is that of one frozen domain. So a dopant or strain that makes it more polar can lower it here, and yet raise it at room temperature, by bringing the Curie point nearer. No such permittivity has a check against measurements. Of the checks against measurements that bear on such cells, r²SCAN+rVV10 passed 1 and missed 2, as the members' records say. Undoped rutile TiO₂ is much too soft here. Its permittivity in r²SCAN+rVV10 is about 270 along a and 440 along c, against a measured 90 and 167 at room temperature, and 115 and 251 at 4 K (Samara and Peercy). So it probably turns polar too readily with strain or dopants. In PBEsol even the stress-free crystal distorts, by its vibration at (½, ½, ¼), which the real one doesn't."}, {"for": ["n = 1 in 16 formula units, Ti₁₃Ga₄O₃₂", "n = 1 in 12 formula units, Ti₉Ga₄O₂₄"], "about": "DFT in VASP at 0 K, in small ordered cells, from structures that the learned potential PET-MAD proposed. Each functional has its own relaxations. A ferroelectric cell's permittivity is that of one frozen domain. So a dopant or strain that makes it more polar can lower it here, and yet raise it at room temperature, by bringing the Curie point nearer. No such permittivity has a check against measurements. Of the checks against measurements that bear on such cells, r²SCAN+rVV10 passed 1 and missed 3, as the members' records say. It missed the check of changes with doping and alloying. A doped cell is one arrangement in one shape of cell, either of which can decide the sign of a change. Undoped rutile TiO₂ is much too soft here. Its permittivity in r²SCAN+rVV10 is about 270 along a and 440 along c, against a measured 90 and 167 at room temperature, and 115 and 251 at 4 K (Samara and Peercy). So it probably turns polar too readily with strain or dopants. In PBEsol even the stress-free crystal distorts, by its vibration at (½, ½, ¼), which the real one doesn't."}], "members": [{"member": "n = 0", "note": "Its own record lists a doubt.", "r²SCAN+rVV10": 3.1, "PBEsol": 2.1, "LDA": 4.1}, {"member": "n = 1 in 16 formula units, Ti₁₃Ga₄O₃₂", "note": "As the cell repeats, its added Ga atoms form endless rows of sites under 4.7 Å apart. By formal charges, its ions' shifts give a polarisation in µC/cm² of 3.1 in r²SCAN+rVV10, 3.4 in PBEsol and 2.9 in the LDA. Its own record lists a doubt.", "r²SCAN+rVV10": 21.9, "PBEsol": 20.6, "LDA": 22.2}, {"member": "n = 1 in 12 formula units, Ti₉Ga₄O₂₄", "note": "As the cell repeats, its added Ga atoms form endless sheets of sites under 4.7 Å apart. By formal charges, its ions' shifts give a polarisation in µC/cm² of 5.9 in r²SCAN+rVV10, 6.7 in PBEsol and 6.5 in the LDA. Its own record lists a doubt.", "r²SCAN+rVV10": 15.5, "PBEsol": 15.0, "LDA": 15.6}], "agreement": {"margin": 0.4, "all methods": {"on_each_member's_sign": {"agree": 3, "disagree": 0}, "on_each_pair's_order": {"agree": 3, "disagree": 0}}, "PBEsol against r²SCAN+rVV10": {"on_each_member's_sign": {"agree": 3, "disagree": 0}, "on_each_pair's_order": {"agree": 3, "disagree": 0}, "mean_difference": -0.933, "mean_absolute_difference_as_percent_of_the_mean_size": 6.9, "mean_absolute_difference_in_changes_between_members_as_percent_of_their_mean_size": 4.3}, "LDA against r²SCAN+rVV10": {"on_each_member's_sign": {"agree": 3, "disagree": 0}, "on_each_pair's_order": {"agree": 3, "disagree": 0}, "mean_difference": 0.467, "mean_absolute_difference_as_percent_of_the_mean_size": 3.5, "mean_absolute_difference_in_changes_between_members_as_percent_of_their_mean_size": 4.8}}}, {"quantity": "the permittivity between fields of ±1 MV/cm along the most polarisable axis", "methods_and_checks": [{"for": ["n = 0"], "about": "DFT in VASP at 0 K, in small ordered cells, from structures that the learned potential PET-MAD proposed. Each functional has its own relaxations. Of the checks against measurements that bear on such cells, r²SCAN+rVV10 passed none and missed 1, as the members' records say."}, {"for": ["n = 1 in 16 formula units, Ti₁₃Ga₄O₃₂", "n = 1 in 12 formula units, Ti₉Ga₄O₂₄"], "about": "DFT in VASP at 0 K, in small ordered cells, from structures that the learned potential PET-MAD proposed. Each functional has its own relaxations. Of the checks against measurements that bear on such cells, r²SCAN+rVV10 passed none and missed 1, as the members' records say. A doped cell is one arrangement in one shape of cell, either of which can decide the sign of a change."}], "members": [{"member": "n = 0", "note": "Its own record lists a doubt.", "r²SCAN+rVV10": 304.0, "PBEsol": 415.0, "LDA": 272.0}, {"member": "n = 1 in 16 formula units, Ti₁₃Ga₄O₃₂", "note": "As the cell repeats, its added Ga atoms form endless rows of sites under 4.7 Å apart. Its own record lists a doubt.", "r²SCAN+rVV10": 52.3, "PBEsol": 55.1, "LDA": 52.2}, {"member": "n = 1 in 12 formula units, Ti₉Ga₄O₂₄", "note": "As the cell repeats, its added Ga atoms form endless sheets of sites under 4.7 Å apart. Its own record lists a doubt.", "r²SCAN+rVV10": 78.7, "PBEsol": 90.5, "LDA": 75.3}], "agreement": {"margin": 8.2, "all methods": {"on_each_member's_sign": {"agree": 3, "disagree": 0}, "on_each_pair's_order": {"agree": 3, "disagree": 0}}, "PBEsol against r²SCAN+rVV10": {"on_each_member's_sign": {"agree": 3, "disagree": 0}, "on_each_pair's_order": {"agree": 3, "disagree": 0}, "mean_difference": 41.9, "mean_absolute_difference_as_percent_of_the_mean_size": 28.9, "mean_absolute_difference_in_changes_between_members_as_percent_of_their_mean_size": 43.0}, "LDA against r²SCAN+rVV10": {"on_each_member's_sign": {"agree": 3, "disagree": 0}, "on_each_pair's_order": {"agree": 3, "disagree": 0}, "mean_difference": -11.8, "mean_absolute_difference_as_percent_of_the_mean_size": 8.2, "mean_absolute_difference_in_changes_between_members_as_percent_of_their_mean_size": 12.7}}}, {"quantity": "the gap, in eV", "methods_and_checks": [{"for": ["n = 0"], "about": "DFT in VASP at 0 K, in small ordered cells, from structures that the learned potential PET-MAD proposed. Each functional has its own relaxations, but for the hybrids and any G₀W₀, which are on the r²SCAN+rVV10 structures. Of the checks against measurements that bear on such cells, HSE06 passed 1 and missed none, as the members' records say."}, {"for": ["n = 1 in 16 formula units, Ti₁₃Ga₄O₃₂", "n = 1 in 12 formula units, Ti₉Ga₄O₂₄"], "about": "DFT in VASP at 0 K, in small ordered cells, from structures that the learned potential PET-MAD proposed. Each functional has its own relaxations, but for the hybrids and any G₀W₀, which are on the r²SCAN+rVV10 structures. Of the checks against measurements that bear on such cells, HSE06 passed 1 and missed none, as the members' records say. A doped cell is one arrangement in one shape of cell, either of which can decide the sign of a change."}], "members": [{"member": "n = 0", "note": "Its own record lists a doubt.", "r²SCAN+rVV10": 2.21, "PBEsol": 1.87, "LDA": 1.84, "HSE06": 3.4, "dielectric-dependent hybrid": 3.0, "G₀W₀": 3.56}, {"member": "n = 1 in 16 formula units, Ti₁₃Ga₄O₃₂", "note": "As the cell repeats, its added Ga atoms form endless rows of sites under 4.7 Å apart. Its own record lists a doubt.", "r²SCAN+rVV10": 2.59, "PBEsol": 2.23, "LDA": 2.17, "HSE06": 3.84, "dielectric-dependent hybrid": 3.69}, {"member": "n = 1 in 12 formula units, Ti₉Ga₄O₂₄", "note": "As the cell repeats, its added Ga atoms form endless sheets of sites under 4.7 Å apart. Its own record lists a doubt.", "r²SCAN+rVV10": 2.49, "PBEsol": 2.15, "LDA": 2.09, "HSE06": 3.75, "dielectric-dependent hybrid": 3.63}], "agreement": {"margin": 0.02, "all methods": {"on_each_member's_sign": {"agree": 3, "disagree": 0}, "on_each_pair's_order": {"agree": 3, "disagree": 0}}, "PBEsol against r²SCAN+rVV10": {"on_each_member's_sign": {"agree": 3, "disagree": 0}, "on_each_pair's_order": {"agree": 3, "disagree": 0}, "mean_difference": -0.347, "mean_absolute_difference_as_percent_of_the_mean_size": 14.3, "mean_absolute_difference_in_changes_between_members_as_percent_of_their_mean_size": 5.3}, "LDA against r²SCAN+rVV10": {"on_each_member's_sign": {"agree": 3, "disagree": 0}, "on_each_pair's_order": {"agree": 3, "disagree": 0}, "mean_difference": -0.397, "mean_absolute_difference_as_percent_of_the_mean_size": 16.3, "mean_absolute_difference_in_changes_between_members_as_percent_of_their_mean_size": 13.2}, "HSE06 against r²SCAN+rVV10": {"on_each_member's_sign": {"agree": 3, "disagree": 0}, "on_each_pair's_order": {"agree": 3, "disagree": 0}, "mean_difference": 1.23, "mean_absolute_difference_as_percent_of_the_mean_size": 50.8, "mean_absolute_difference_in_changes_between_members_as_percent_of_their_mean_size": 18.4}, "dielectric-dependent hybrid against r²SCAN+rVV10": {"on_each_member's_sign": {"agree": 3, "disagree": 0}, "on_each_pair's_order": {"agree": 3, "disagree": 0}, "mean_difference": 1.01, "mean_absolute_difference_as_percent_of_the_mean_size": 41.6, "mean_absolute_difference_in_changes_between_members_as_percent_of_their_mean_size": 92.1}}}]}